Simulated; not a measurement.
{"formula": "BaS2", "space_group": "C2/c", "property": "point defect", "of": {"defect": "As on S's site"}, "method": {"name": "r²SCAN+rVV10 supercell at one k-point, searched from several starting structures in PBEsol, corrected for its size, and set against HSE06's band edges", "program": "VASP 6.6.1, with our DFT code for the band edges and the permittivity, and pydefect 0.10.1 for the correction", "known_error": "Twenty-four acceptors' levels were 0.26 eV from measured ones on average, and mostly too deep; formation energies were 0.5 eV off for Schottky and Frenkel pairs, nearly all in halides, and a like calculation of neutral oxygen vacancies was 0.8 eV off."}, "notes": ["Charges from +1 to −1 were calculated, in a supercell of 48 atoms whose images lie 9.5 Å apart. There, at one mean-value k-point, away from Γ, VASP relaxed twelve defect structures with PBEsol, and then, with r²SCAN+rVV10, the best at each charge that the defect held. A relaxation stops, often at its first step in the second functional, once it is predicted to gain under 4 meV more in the first or 8 meV in the second, and that gain is counted. One that runs out of steps may have up to 50 meV left. The size correction (after Kumagai and Oba) uses a static permittivity of 8.1 to 10.0 by axis.", "Each charge's spin was chosen at a k-point that splits degenerate levels, and in PBEsol unless another came close there, so a higher one may be the true one. Only the nearest neighbours are listed, so longer bonds may be left out. HSE06 often makes so wide a gap too narrow, by a few tenths of an eV or, in the widest, by over 2 eV, so levels may lie further from one edge or both than is given, and one just inside the true gap may be missed. The edges' error also passes into the formation energies of charged states, and of those with a shallow or localised carrier.", "The remaining notes are on the crystal's structure and ground state.", "The gap in r²SCAN+rVV10 is typically 20 to 30% too narrow, by our tests."], "caution": "Some of these results are doubtful; see the notes after them.", "structure": {"cell": {"a": 9.302, "b": 4.739, "c": 9.03, "beta": 118.32}, "sites": [["Ba", "4e", 0, 0.1437, 0.25], ["S", "8f", 0.1612, 0.353, 0.0221]], "relaxed_in": "r²SCAN+rVV10", "starting_structure": "a measured one from the Crystallography Open Database"}, "values": {"host_band_gap_eV": 2.71, "stable_charges": [1, 0, -1], "transition_levels": [{"charges": "+1/0", "above_valence_band_eV": 0.58, "below_conduction_band_eV": 2.12}, {"charges": "0/-1", "above_valence_band_eV": 1.52, "below_conduction_band_eV": 1.19}], "formation_energy_with_fermi_level_at_valence_band_top_eV": {"+1": 1.74, "0": 2.33, "-1": 3.84}, "formation_energy_with_fermi_level_in_mid_gap_eV": 2.33, "growth_for_these_energies": {"favours_the_defect": "most", "chemical_potentials_from_elements_at_0_K_eV": {"As": -0.83, "S": -0.19}, "in_equilibrium_with": ["the phases into which the crystal would decompose, in its place", "solid BaS from the Materials Project", "solid BaS₃ from the Materials Project", "solid Ba₃As₂S₈ (structure by analogy)"]}, "unpaired_electrons": {"+1": null, "0": 1, "-1": 0}, "capture_of_a_carrier": {"charge_before": -1, "captures": "hole", "zero_phonon_line_eV": 1.52, "relaxation_energy_eV": 0.49, "mean_phonon_energy_meV": 23, "huang_rhys_factor": 21.8, "classical_barrier_to_nonradiative_capture_eV": 0.53, "emission_peak_if_radiative_eV": 1.02, "emission_width_at_300_K_eV": 0.39}}, "ground_state": {"method": "r²SCAN+rVV10", "program": "our DFT code", "energy_above_hull_meV_per_atom": 6, "magnetic_order": "none"}, "notes_on_the_results": {"notes": ["Aligned by the mean electrostatic potential, HSE06's valence-band top lies 0.42 eV below r²SCAN+rVV10's, and its conduction-band bottom 0.36 eV above r²SCAN+rVV10's, whose gap is 1.92 eV with the supercell's settings. Unless it is said below, a deep level stays put while those edges move, so its depth changes by that edge's shift.", "At a charge of −1, it has 2 S at 2.32 Å, where S had 1 S at 2.11 Å, and lies 0.7 Å off the site, and one S atom has moved 0.8 Å towards the defect's site. At a charge of 0, with one unpaired electron and 50% of the atoms' spin on one As, it has 2 S at 2.22 Å, where S had 1 S at 2.11 Å, and lies 0.7 Å off the site, and one S atom has moved 0.9 Å towards the defect's site. At a charge of +1, with two unpaired electrons and 54% of the atoms' spin on one As, it has 1 S at 2.18 Å, where S had 1 S at 2.11 Å.", "These energies put the crystal 6 meV per atom above its competing phases of other formulas, which is within the functional's error, so it is taken as level with them, which narrows the chemical potentials' range or fixes them.", "At a charge of −1 the defect can capture a hole from the valence-band top, which frees 1.52 eV. The atoms then move, by 4.1 amu^½ Å in mass-weighted distance, and give 0.49 eV to phonons, so the emission peaks at 1.02 eV. Of that relaxation, 0.15 eV is the correction for the cell's size, mostly for the ions' polarisation beyond it. The motion and its forces are only those within the cell. By the forces that set off that motion, the phonons' mean energy is 23 meV, and so the Huang–Rhys factor is 22. That makes the band 0.25 eV wide at half its height in the cold, and 0.39 eV at 300 K. The two states' parabolas cross 0.53 eV up, which is the classical barrier to capture without light. Any error in HSE06's gap passes into these energies. Stiff modes rule the phonons' mean energy, so the Huang–Rhys factor is a lower bound. The hole is taken from its band's edge, though by this method it first traps itself in this crystal, by perhaps 0.21 eV, which would lower the zero-phonon line by as much. In our tests in GaN, this method's emission peaks were 0.15 to 0.9 eV too low.", "The spin isn't settled, since with no unpaired electrons the charge of +1 lies only about 0.04 eV higher than with two.", "The remaining notes are on the crystal's structure and ground state.", "Learned potentials relaxed some other structures of this formula and put them higher, and DFT didn't calculate them, so one may still be lower."]}, "run_times": {"this_property": ["Our DFT code, r²SCAN single point, 2 runs (6 atoms): 5 s (64 k-points) and 9 s (240 k-points) on 4 vCPUs (AMD EPYC).", "Our DFT code, r²SCAN single point with band energies, 3 runs (6 atoms): from 6 s (64 k-points, bands at 20 k-points) to 10 s (64 k-points, bands at 103 k-points) on 4 vCPUs (AMD EPYC), summing to 23 s.", "Our DFT code, HSE06 single point with band energies (6 atoms, 64 k-points, bands at 2 k-points): 34 s on 16 vCPUs (AMD EPYC).", "Our DFT code, r²SCAN DFPT Γ-point phonons, permittivity and Born charges with their ground state (6 atoms, 98 k-points, further k-points of its own for the field's response): 12 s on 16 vCPUs (AMD EPYC).", "pydefect, finite-size charge corrections, 13 runs: 2 s each on 4 vCPUs (AMD EPYC), summing to 26 s.", "Its runs, timed or not, include those on the perfect crystal, and any on an element, but not those behind its hull of competing phases."]}}